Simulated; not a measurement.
{"formula": "Co5Al3", "space_group": "Cmmm", "property": "magnetocrystalline anisotropy and orbital moments", "method": {"name": "r²SCAN with spin–orbit coupling, in the projected form, by second variation, summed by tetrahedra, without the spins' canting", "program": "dft", "known_error": "On 20 ferromagnetic metals in our tests, given their measured structures and orders, it had the measured easy direction for 16 and the anisotropy constant within a factor of two for 10, but another order can reverse its sign. r²SCAN has no unique form for spins that can tilt. On 60 random magnets with small cells, in the DFT code but with smearing, older PAW data and coarser k-meshes, the spin–orbit part in its multicollinear form, which we trust less, differed from the projected form's by a median of 21%, and had the other sign for 6."}, "notes": ["The anisotropy field is 2K/M, the magnetic hardness is √(K/μ₀M²), and the bound on the energy product is for a coercivity as large as that field.", "The anisotropy is for 0 K, and includes the dipolar energy. We haven't tested the orbital moments against measurements.", "An element's sites are numbered as they come in the structure.", "The remaining notes are on the crystal's structure and ground state.", "r²SCAN puts the magnetic metals Cr, Fe and Co too low in energy beside many of their compounds, so one that has been made can seem unstable, most of all where that element is among its competing phases.", "r²SCAN can give a metal moments that are too large, or that the real one lacks, and can choose the wrong order."], "values": {"anisotropy_constant_MJ_per_m3": 0.15, "anisotropy_energy_meV_per_magnetic_atom": 0.017, "easy_axis": "c", "hard_axis": "a", "direction_is_clear_of_the_k_point_error": true, "anisotropy_field_T": 0.49, "magnetic_hardness_parameter": 0.57, "bound_on_the_energy_product_kJ_per_m3": 116, "spin_magnetisation_T": 0.76, "orbital_moments_μB": {"spins along c": {"Co1": 0.07, "Co2": 0.032, "Co3": 0.027, "Al1": -0.002}, "spins along b": {"Co1": 0.069, "Co2": 0.026, "Co3": 0.035, "Al1": -0.002}}}, "structure": {"cell": {"a": 5.672, "b": 8.022, "c": 4.015}, "sites": [["Co", "2a", 0, 0, 0], ["Co", "4e", 0.25, 0.25, 0], ["Co", "4h", 0.2416, 0, 0.5], ["Al", "2b", 0.5, 0, 0], ["Al", "4j", 0, 0.2516, 0.5]], "relaxed_in": "r²SCAN", "starting_structure": "a calculated one from the Alexandria database"}, "ground_state": {"method": "r²SCAN", "program": "dft", "energy_above_hull_meV_per_atom": 26, "magnetic_order": "ferromagnetic"}, "notes_on_the_results": {"notes": ["Spin–orbit coupling is added to the collinear state by second variation. In r²SCAN the spin moments within atomic spheres are Co1 2.21, Co2 1.11, Co3 1.18, Al1 −0.05, Al2 −0.06 μB.", "The easiest direction is c. Spins along b cost 0.0169 meV per magnetic atom more, and along a, the hardest, 0.0318. The barrier between the first two is K = 0.148 MJ/m³, to within about 0.011 from the k-points and how they are summed.", "In meV per magnetic atom, the energy along b less that along c is made of +0.0144 from spin–orbit coupling in second variation with smearing, +0.0001 from removing the smearing and +0.0024 from the dipolar fields between the atoms (without a sample's shape). Half the change in each element's spin–orbit energy is Co +0.0135, Al +0.0000. That splits what two elements cause together equally between them, and would add up to the first part if second order were exact.", "Orbital moments are means over a site's atoms, projected on orthogonalised (Löwdin) atomic orbitals, in second variation, and positive where parallel to the atom's spin.", "The dipolar part is summed over the spin density of the run without spin–orbit coupling. It leaves out each atom's field on itself, taking an atom to be all the points that lie nearest to it.", "In its projected form, r²SCAN sees the spin density only along the direction that is being tested, so a tilt of the spins away from that direction has no exchange field. Symmetry lets the spins cant when they lie along some of these directions. The projected form leaves out the energy of that canting, which can exceed the whole anisotropy, and reverse its sign.", "The finest k-mesh has 4,096 points. The directions' energies are summed on it by tetrahedra, which have no smearing but converge more slowly with the k-mesh. The density, the spin and orbital moments and the elements' shares have a Gaussian smearing of 0.1 eV. The PAW data and the cutoff, of 561 eV, are the defaults of the DFT code."]}, "run_times": {"this_property": ["r²SCAN single point (8 atoms, 512 k-points, spin-polarised): 24 s on 4 vCPUs (Intel Xeon).", "NumPy and SciPy, dipolar sum over the spin density: 4 s on 4 vCPUs (Intel Xeon).", "r²SCAN single point with force-theorem magnetic anisotropy, continued from the converged state (8 atoms, 512 k-points, 4,096-point k-mesh for the non-self-consistent bands, spin-polarised): 3.3 min on 4 vCPUs (Intel Xeon).", "Together these used 15 vCPU-minutes."]}}